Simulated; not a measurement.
{"formula": "ZrSnPo", "space_group": "P4/nmm", "property": "electric field gradients and quadrupole couplings", "method": {"name": "r²SCAN+rVV10", "program": "dft", "known_error": "In our tests on 74 crystals, 83 quadrupole couplings of various elements lay typically 10% from the measured ones, and within 25% four times in five, though small ones can be far off."}, "notes": ["The gradients are for atoms at rest. Vzz is the tensor's principal value of largest size. A coupling is the size of eQVzz/h, for the isotope's tabulated quadrupole moment Q (Stone, IAEA, INDC(NDS)-0833, 2021).", "Spin–orbit coupling is left out, which can move the gradients at and beside Sn and Po. In our tests it moved some heavy elements' by next to nothing, and Bi's in Bi₂Se₃ by over half.", "We haven't compared a gradient at Po with measurement, so the known error doesn't cover it.", "The remaining notes are on the crystal's structure and ground state.", "Nearly all the compounds of Po from which the hull is built are copies of like elements' compounds, so a missing competing phase is likelier than usual."], "caution": "Some of these results are doubtful; see the notes after them.", "values": {"sites": {"Zr": {"Vzz_1e21_V_per_m2": -5.18, "asymmetry": 0.0, "Vzz_axis": "along c (towards a neighbouring Po)", "isotope": "91Zr", "quadrupole_coupling_size_MHz": 22.0, "highest_NQR_line_MHz": 6.61}, "Sn": {"Vzz_1e21_V_per_m2": -19.8, "asymmetry": 0.0}, "Po": {"Vzz_1e21_V_per_m2": -2.87, "asymmetry": 0.0}}}, "structure": {"origin_choice": 2, "cell": {"a": 4.137, "c": 8.942}, "sites": [["Zr", "2c", 0.25, 0.25, 0.2548], ["Sn", "2a", 0.75, 0.25, 0], ["Po", "2c", 0.25, 0.25, 0.6208]], "relaxed_in": "r²SCAN+rVV10", "starting_structure": "a guess, made by putting other elements into another crystal's structure, with its cell estimated from like compounds, by learned potentials and a fit to DFT's volumes"}, "ground_state": {"method": "r²SCAN+rVV10", "program": "dft", "energy_above_hull_meV_per_atom": 0, "magnetic_order": "none"}, "notes_on_the_results": {"notes": ["At Sn and Po, a coarser mesh of k-points may change the gradient by up to a quarter, or by 0.04 × 10²¹ V/m² where it is small."]}, "run_times": {"this_property": ["r²SCAN+rVV10 single point with electric field gradients (6 atoms, 2,700 k-points): 15 s on 16 vCPUs (Intel Xeon).", "r²SCAN+rVV10 single point with electric field gradients (6 atoms, 1,210 k-points): 47 s on 4 vCPUs (Intel Xeon).", "Together these used 7.1 vCPU-minutes."]}}